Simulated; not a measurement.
{"series": "Core levels after adsorption of AlMe3 on Ru(0001)", "what_changes": "how the surface is ended", "about": "These values are gathered from the members' own records, and the series may have further members that aren't given here. A pair of members is compared in the methods that have both. The methods disagree on it if two put it in opposite orders, each by more than any stated margin, and it's otherwise too close to tell if one is within that margin. Signs are counted likewise. A percentage is null where the mean size is within the margin. Agreement between methods doesn't show that they're right.", "quantities": [{"quantity": "Al 2p3/2 binding energy from the Fermi level, in eV", "methods_and_checks": ["Plane-wave PAW DFT in VASP 6.6.1, as the difference of total energies with and without a core hole, corrected on a surface for the hole's periodic images. Each functional takes the same structure, which r²SCAN+rVV10 in our DFT code relaxed, mostly from a learned potential's proposal. Each element's binding energies are tied to one measured line, so the functionals' agreement on their size shows little, and it's their changes between members that test them. The runs have a frozen core, and on our test molecules r²SCAN's 2p shifts of Al, Si, P and S were on average 6 to 7% larger than all-electron PySCF's, by up to 0.6 eV, and some metals' were off by as large a share or more. A small shift whose initial- and final-state parts nearly cancel can be off by a larger one. A member with unlike atoms of an element gives the sort that its note names. Unless the quantity names an element, that atom can be of another element from one member to the next, as the one that binds comes first. Outside metals each face has its own zero, its vacuum level, so a change of binding energy between faces includes that of their potentials, and spectra wouldn't show it as it stands. Members can differ in their site and coverage, and their own records have the known errors."], "members": [{"member": "bare Ru(0001)", "note": "2p3/2 of Al in AlMe3, bonded to 3 C, and to 3 Ru of the surface; its sort is unchecked against measurements", "r²SCAN": 72.62, "RPBE": 72.63, "PBEsol": 72.55}, {"member": "Ru(0001), with a quarter layer of O in hcp hollows (2×2)", "note": "2p3/2 of Al in AlMe3, bonded to 2 C, and to O and Ru of the surface; its own record has a doubt; its sort is unchecked against measurements", "r²SCAN": 73.41, "RPBE": 73.41, "PBEsol": 73.31}], "agreement": {"margin": 0.1, "all methods": {"on_each_member's_sign": {"agree": 2, "disagree": 0}, "on_each_pair's_order": {"agree": 1, "disagree": 0}}, "RPBE against r²SCAN": {"on_each_member's_sign": {"agree": 2, "disagree": 0}, "on_each_pair's_order": {"agree": 1, "disagree": 0}, "mean_difference": 0.005, "mean_absolute_difference_as_percent_of_the_mean_size": 0.0, "mean_absolute_difference_in_changes_between_members_as_percent_of_their_mean_size": 1.3}, "PBEsol against r²SCAN": {"on_each_member's_sign": {"agree": 2, "disagree": 0}, "on_each_pair's_order": {"agree": 1, "disagree": 0}, "mean_difference": -0.085, "mean_absolute_difference_as_percent_of_the_mean_size": 0.1, "mean_absolute_difference_in_changes_between_members_as_percent_of_their_mean_size": 3.8}}}, {"quantity": "shift from free AlMe3's Al bonded to 3 C, in eV", "methods_and_checks": ["Plane-wave PAW DFT in VASP 6.6.1, as the difference of total energies with and without a core hole, corrected on a surface for the hole's periodic images. Each functional takes the same structure, which r²SCAN+rVV10 in our DFT code relaxed, mostly from a learned potential's proposal. Each element's binding energies are tied to one measured line, so the functionals' agreement on their size shows little, and it's their changes between members that test them. The runs have a frozen core, and on our test molecules r²SCAN's 2p shifts of Al, Si, P and S were on average 6 to 7% larger than all-electron PySCF's, by up to 0.6 eV, and some metals' were off by as large a share or more. A small shift whose initial- and final-state parts nearly cancel can be off by a larger one. A member with unlike atoms of an element gives the sort that its note names. Unless the quantity names an element, that atom can be of another element from one member to the next, as the one that binds comes first. Outside metals each face has its own zero, its vacuum level, so a change of binding energy between faces includes that of their potentials, and spectra wouldn't show it as it stands. Members can differ in their site and coverage, and their own records have the known errors."], "members": [{"member": "bare Ru(0001)", "note": "2p3/2 of Al in AlMe3, bonded to 3 C, and to 3 Ru of the surface; counted from free AlMe3's Al bonded to 3 C; its sort is unchecked against measurements", "r²SCAN": -1.67, "RPBE": -1.78, "PBEsol": -1.59}, {"member": "Ru(0001), with a quarter layer of O in hcp hollows (2×2)", "note": "2p3/2 of Al in AlMe3, bonded to 2 C, and to O and Ru of the surface; counted from free AlMe3's Al bonded to 3 C; its own record has a doubt; its sort is unchecked against measurements", "r²SCAN": -0.72, "RPBE": -0.85, "PBEsol": -0.71}], "agreement": {"margin": 0.1, "all methods": {"on_each_member's_sign": {"agree": 2, "disagree": 0}, "on_each_pair's_order": {"agree": 1, "disagree": 0}}, "RPBE against r²SCAN": {"on_each_member's_sign": {"agree": 2, "disagree": 0}, "on_each_pair's_order": {"agree": 1, "disagree": 0}, "mean_difference": -0.12, "mean_absolute_difference_as_percent_of_the_mean_size": 10.0, "mean_absolute_difference_in_changes_between_members_as_percent_of_their_mean_size": 2.1}, "PBEsol against r²SCAN": {"on_each_member's_sign": {"agree": 2, "disagree": 0}, "on_each_pair's_order": {"agree": 1, "disagree": 0}, "mean_difference": 0.045, "mean_absolute_difference_as_percent_of_the_mean_size": 3.8, "mean_absolute_difference_in_changes_between_members_as_percent_of_their_mean_size": 7.4}}}, {"quantity": "C 1s binding energy from the Fermi level, in eV", "methods_and_checks": ["Plane-wave PAW DFT in VASP 6.6.1, as the difference of total energies with and without a core hole, corrected on a surface for the hole's periodic images. Each functional takes the same structure, which r²SCAN+rVV10 in our DFT code relaxed, mostly from a learned potential's proposal. Each element's binding energies are tied to one measured line, so the functionals' agreement on their size shows little, and it's their changes between members that test them. The runs have a frozen core, and on our test molecules r²SCAN's 2p shifts of Al, Si, P and S were on average 6 to 7% larger than all-electron PySCF's, by up to 0.6 eV, and some metals' were off by as large a share or more. A small shift whose initial- and final-state parts nearly cancel can be off by a larger one. A member with unlike atoms of an element gives the sort that its note names. Unless the quantity names an element, that atom can be of another element from one member to the next, as the one that binds comes first. Outside metals each face has its own zero, its vacuum level, so a change of binding energy between faces includes that of their potentials, and spectra wouldn't show it as it stands. Members can differ in their site and coverage, and their own records have the known errors."], "members": [{"member": "bare Ru(0001)", "note": "1s of C in AlMe3, bonded to 3 H and Al, and to Ru of the surface; the mean of 2 at 283.45 and 1 at 283.98 in r²SCAN; its sort is unchecked against measurements", "r²SCAN": 283.63, "RPBE": 283.66, "PBEsol": 283.68}, {"member": "Ru(0001), with a quarter layer of O in hcp hollows (2×2)", "note": "1s of C in AlMe3, bonded to 3 H, and to Ru of the surface; its own record has a doubt; its sort is unchecked against measurements", "r²SCAN": 283.71, "RPBE": 283.78, "PBEsol": 283.81}], "agreement": {"margin": 0.1, "all methods": {"on_each_member's_sign": {"agree": 2, "disagree": 0}, "on_each_pair's_order": {"agree": 0, "disagree": 0, "too_close_to_tell": 1}}, "RPBE against r²SCAN": {"on_each_member's_sign": {"agree": 2, "disagree": 0}, "on_each_pair's_order": {"agree": 0, "disagree": 0, "too_close_to_tell": 1}, "mean_difference": 0.05, "mean_absolute_difference_as_percent_of_the_mean_size": 0.0, "mean_absolute_difference_in_changes_between_members_as_percent_of_their_mean_size": null}, "PBEsol against r²SCAN": {"on_each_member's_sign": {"agree": 2, "disagree": 0}, "on_each_pair's_order": {"agree": 0, "disagree": 0, "too_close_to_tell": 1}, "mean_difference": 0.075, "mean_absolute_difference_as_percent_of_the_mean_size": 0.0, "mean_absolute_difference_in_changes_between_members_as_percent_of_their_mean_size": null}}}, {"quantity": "shift from free AlMe3's C bonded to 3 H and Al, in eV", "methods_and_checks": ["Plane-wave PAW DFT in VASP 6.6.1, as the difference of total energies with and without a core hole, corrected on a surface for the hole's periodic images. Each functional takes the same structure, which r²SCAN+rVV10 in our DFT code relaxed, mostly from a learned potential's proposal. Each element's binding energies are tied to one measured line, so the functionals' agreement on their size shows little, and it's their changes between members that test them. The runs have a frozen core, and on our test molecules r²SCAN's 2p shifts of Al, Si, P and S were on average 6 to 7% larger than all-electron PySCF's, by up to 0.6 eV, and some metals' were off by as large a share or more. A small shift whose initial- and final-state parts nearly cancel can be off by a larger one. A member with unlike atoms of an element gives the sort that its note names. Unless the quantity names an element, that atom can be of another element from one member to the next, as the one that binds comes first. Outside metals each face has its own zero, its vacuum level, so a change of binding energy between faces includes that of their potentials, and spectra wouldn't show it as it stands. Members can differ in their site and coverage, and their own records have the known errors."], "members": [{"member": "bare Ru(0001)", "note": "1s of C in AlMe3, bonded to 3 H and Al, and to Ru of the surface; the mean of 2 at -0.96 and 1 at -0.42 in r²SCAN; counted from free AlMe3's C bonded to 3 H and Al; its sort is unchecked against measurements", "r²SCAN": -0.78, "RPBE": -0.91, "PBEsol": -0.69}, {"member": "Ru(0001), with a quarter layer of O in hcp hollows (2×2)", "note": "1s of C in AlMe3, bonded to 3 H, and to Ru of the surface; counted from free AlMe3's C bonded to 3 H and Al; its own record has a doubt; its sort is unchecked against measurements", "r²SCAN": -0.53, "RPBE": -0.64, "PBEsol": -0.43}], "agreement": {"margin": 0.1, "all methods": {"on_each_member's_sign": {"agree": 2, "disagree": 0}, "on_each_pair's_order": {"agree": 1, "disagree": 0}}, "RPBE against r²SCAN": {"on_each_member's_sign": {"agree": 2, "disagree": 0}, "on_each_pair's_order": {"agree": 1, "disagree": 0}, "mean_difference": -0.12, "mean_absolute_difference_as_percent_of_the_mean_size": 18.3, "mean_absolute_difference_in_changes_between_members_as_percent_of_their_mean_size": 8.0}, "PBEsol against r²SCAN": {"on_each_member's_sign": {"agree": 2, "disagree": 0}, "on_each_pair's_order": {"agree": 1, "disagree": 0}, "mean_difference": 0.095, "mean_absolute_difference_as_percent_of_the_mean_size": 14.5, "mean_absolute_difference_in_changes_between_members_as_percent_of_their_mean_size": 4.0}}}, {"quantity": "shift from the substrate's own line, of a surface atom that the species has changed, in eV", "methods_and_checks": ["Plane-wave PAW DFT in VASP 6.6.1, as the difference of total energies with and without a core hole, corrected on a surface for the hole's periodic images. Each functional takes the same structure, which r²SCAN+rVV10 in our DFT code relaxed, mostly from a learned potential's proposal. Each element's binding energies are tied to one measured line, so the functionals' agreement on their size shows little, and it's their changes between members that test them. The runs have a frozen core, and on our test molecules r²SCAN's 2p shifts of Al, Si, P and S were on average 6 to 7% larger than all-electron PySCF's, by up to 0.6 eV, and some metals' were off by as large a share or more. A small shift whose initial- and final-state parts nearly cancel can be off by a larger one. A member with unlike atoms of an element gives the sort that its note names. Unless the quantity names an element, that atom can be of another element from one member to the next, as the one that binds comes first. Outside metals each face has its own zero, its vacuum level, so a change of binding energy between faces includes that of their potentials, and spectra wouldn't show it as it stands. Members can differ in their site and coverage, and their own records have the known errors."], "members": [{"member": "bare Ru(0001)", "note": "3d5/2 of surface Ru bonded to 9 Ru, and to Al and C of the species; its sort is unchecked against measurements", "r²SCAN": -0.3, "RPBE": -0.29, "PBEsol": -0.27}, {"member": "Ru(0001), with a quarter layer of O in hcp hollows (2×2)", "note": "3d5/2 of surface Ru bonded to O and 9 Ru, and to C of the species; its own record has a doubt; its sort is unchecked against measurements", "r²SCAN": 0.09, "RPBE": 0.08, "PBEsol": 0.07}], "agreement": {"margin": 0.1, "all methods": {"on_each_member's_sign": {"agree": 1, "disagree": 0, "too_close_to_tell": 1}, "on_each_pair's_order": {"agree": 1, "disagree": 0}}, "RPBE against r²SCAN": {"on_each_member's_sign": {"agree": 1, "disagree": 0, "too_close_to_tell": 1}, "on_each_pair's_order": {"agree": 1, "disagree": 0}, "mean_difference": 0.0, "mean_absolute_difference_as_percent_of_the_mean_size": 5.1, "mean_absolute_difference_in_changes_between_members_as_percent_of_their_mean_size": 5.1}, "PBEsol against r²SCAN": {"on_each_member's_sign": {"agree": 1, "disagree": 0, "too_close_to_tell": 1}, "on_each_pair's_order": {"agree": 1, "disagree": 0}, "mean_difference": 0.005, "mean_absolute_difference_as_percent_of_the_mean_size": 12.8, "mean_absolute_difference_in_changes_between_members_as_percent_of_their_mean_size": 12.8}}}]}